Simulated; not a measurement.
{"formula": "BaYAuTe2S", "space_group": "Cmcm", "property": "effective masses", "method": {"name": "r²SCAN+rVV10 without spin–orbit coupling or phonons, as the bare bands' conductivity masses, averaged over each edge's carriers at 300 K", "program": "The DFT code and BoltzTraP2 26.3.1", "known_error": "In our tests against HSE06 with spin–orbit coupling, r²SCAN's mean masses were 8% off for the electrons of 12 semiconductors and 13% off for the holes of nine, which were mostly too light."}, "notes": ["A carrier's mass is the harmonic mean over directions.", "The distance to the next band is the least at one k-point, among the states within 0.1 eV of the edge.", "Spin–orbit coupling on its heavy atoms can change the masses markedly.", "Coordinates of k are in the reciprocal axes of the conventional cell.", "The remaining notes are on the crystal's structure and ground state.", "Without spin–orbit coupling, a narrow gap in r²SCAN+rVV10 of a compound of Sb, Te, Hg or Tl can be too wide as well as too narrow."], "structure": {"cell": {"a": 4.35, "b": 14.744, "c": 10.708}, "sites": [["Ba", "4c", 0, 0.2715, 0.25], ["Y", "4a", 0, 0, 0], ["Au", "4c", 0, 0.5232, 0.25], ["Te", "8f", 0, 0.3561, 0.5544], ["S", "4c", 0, 0.9311, 0.25]], "relaxed_in": "r²SCAN+rVV10", "starting_structure": "a calculated one from the Open Quantum Materials Database"}, "values": {"electron_mass_mₑ": 0.58, "electron_masses_by_direction_mₑ": {"along a": 0.36, "along c": 0.79, "along b": 0.89}, "electron_density_of_states_mass_mₑ": 0.62, "effective_density_of_conduction_states_at_300_K_per_cm3": 1.2e+19, "conduction_bottom_at": "zone-boundary point k = (0, 1, 0)", "distance_to_the_next_conduction_band_eV": 0.26, "hole_mass_mₑ": 0.4, "hole_masses_by_direction_mₑ": {"along a": 0.2, "along b": 0.54, "along c": 1.4}, "hole_density_of_states_mass_mₑ": 0.5, "effective_density_of_valence_states_at_300_K_per_cm3": 8.8e+18, "valence_top_at": "Γ", "distance_to_the_next_valence_band_eV": 0.15}, "ground_state": {"method": "r²SCAN+rVV10", "program": "dft", "energy_above_hull_meV_per_atom": 73, "magnetic_order": "none"}, "run_times": {"this_property": ["r²SCAN+rVV10 single point with band energies, 6 runs (12 atoms, 80 k-points): from 9 s (bands at 42 k-points) to 29 s (bands at 320 k-points) on 16 vCPUs (AMD EPYC), summing to 1.8 min.", "BoltzTraP2, band interpolation and Boltzmann transport (12 atoms, 6 bands, 557 irreducible k-points): 16 s on 4 vCPUs (AMD EPYC).", "Together these used 30 vCPU-minutes."]}}